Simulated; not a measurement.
{"series": "A molecule breaks one of a surface atom's bonds (the etchant: HBr; the proton's relay: none; the surface: Ge(111), with one H on each top Ge atom; the site: 1; the atom's end groups at first: Br; the kind of bond: one to the solid; the earlier steps' gas: HBr)", "what_changes": "the number of earlier steps on that atom", "about": "These values are gathered from the members' own records, and the series may have further members that aren't given here. A pair of members is compared in the methods that have both. The methods disagree on it if two put it in opposite orders, each by more than any stated margin, and it's otherwise too close to tell if one is within that margin. Signs are counted likewise. A percentage is null where the mean size is within the margin. Agreement between methods doesn't show that they're right.", "quantities": [{"quantity": "the barrier from the lowest earlier minimum on the surface to the saddle, in eV", "methods_and_checks": ["Plane-wave PAW DFT on slabs in VASP 6.6.1, with no zero-point terms. A learned potential proposed the structures, r²SCAN+rVV10 converged them, and any other method is a single point on those. Where 17 saddles from the same search were set against experiments, mostly for small molecules on silicon and metals, r²SCAN+rVV10's energy from the gas was off by 0.38 eV on average (70% of their mean size), and too low in 16. Against seven measured activation energies of eliminations from silanes, halodisilanes and germanes in the gas, r²SCAN+rVV10 with zero-point terms was off by 0.18 eV on average (8%), and missed our mark on the changes between like reactions (0.28 eV off, or about 100% of their mean size). On those molecules ωB97M-V (7%) and CCSD(T) (5%) met our marks. The highest step of one atom's removal didn't predict the measured activation energies of eight whole etches of Si and SiO₂, and missed our mark. Three of those, all by halogens or their atoms, had a stage for which no path to a stable product was found, and the other five were off by 0.8 eV on average (about 80%). These checks, and any counts of repeated searches, are from calculations in our DFT code, another code. The quickest 26 of 28 steps that were searched afresh in both codes had the same sort of outcome, though in one a search found only a part of the path. Their r²SCAN+rVV10 barriers and other energies differed by a mean 0.018 eV (under 2%), and by at most 0.05 eV but for two reaction energies (0.13 and 0.28 eV), whose searches probably found different products. The other 2 weren't compared. RPBE has no dispersion term, so can put a state that dispersion binds, as it does a large adsorbed molecule, far too high. The methods' agreement is therefore also counted without it. A value “on a cluster” is a hybrid's on the slab, corrected to the named method on a cluster that is cut from it, and so isn't independent of that hybrid's."], "members": [{"member": "0, (*Ge)₃GeBr, bond to *Ge (a back bond)", "r²SCAN+rVV10": 1.93, "HSE06-D3(BJ)": 2.03, "rev-vdW-DF2": 1.78, "RPBE": 2.21, "ωB97M-V on a cluster": 2.15}, {"member": "1, (*Ge)₂GeBr₂, bond to *Ge (a back bond)", "r²SCAN+rVV10": 1.68, "HSE06-D3(BJ)": 1.84, "rev-vdW-DF2": 1.52, "RPBE": 1.85, "ωB97M-V on a cluster": 2.06}, {"member": "2, (*Ge)GeBr₃, bond to *Ge (a back bond)", "note": "Other bonds changed too, so its value isn't this step's. Earlier steps left its group in a pit, and the value includes the relief of any strain there. The surface after the step has H78 on the far side of Ge39 from the bond that parted."}], "agreement": {"margin": 0.03, "all methods but RPBE and ωB97M-V on a cluster": {"on_each_member's_sign": {"agree": 2, "disagree": 0}, "on_each_pair's_order": {"agree": 1, "disagree": 0}}, "all methods": {"on_each_member's_sign": {"agree": 2, "disagree": 0}, "on_each_pair's_order": {"agree": 1, "disagree": 0}}, "HSE06-D3(BJ) against r²SCAN+rVV10": {"on_each_member's_sign": {"agree": 2, "disagree": 0}, "on_each_pair's_order": {"agree": 1, "disagree": 0}, "mean_difference": 0.13, "mean_absolute_difference_as_percent_of_the_mean_size": 7.2, "mean_absolute_difference_in_changes_between_members_as_percent_of_their_mean_size": 24.0}, "rev-vdW-DF2 against r²SCAN+rVV10": {"on_each_member's_sign": {"agree": 2, "disagree": 0}, "on_each_pair's_order": {"agree": 1, "disagree": 0}, "mean_difference": -0.155, "mean_absolute_difference_as_percent_of_the_mean_size": 8.6, "mean_absolute_difference_in_changes_between_members_as_percent_of_their_mean_size": 4.0}, "RPBE against r²SCAN+rVV10": {"on_each_member's_sign": {"agree": 2, "disagree": 0}, "on_each_pair's_order": {"agree": 1, "disagree": 0}, "mean_difference": 0.225, "mean_absolute_difference_as_percent_of_the_mean_size": 12.5, "mean_absolute_difference_in_changes_between_members_as_percent_of_their_mean_size": 44.0}, "ωB97M-V on a cluster against r²SCAN+rVV10": {"on_each_member's_sign": {"agree": 2, "disagree": 0}, "on_each_pair's_order": {"agree": 1, "disagree": 0}, "mean_difference": 0.3, "mean_absolute_difference_as_percent_of_the_mean_size": 16.6, "mean_absolute_difference_in_changes_between_members_as_percent_of_their_mean_size": 64.0}}}, {"quantity": "the largest rise on the whole way from the reactants to the products, any desorption included, in eV", "methods_and_checks": ["Plane-wave PAW DFT on slabs in VASP 6.6.1, with no zero-point terms. A learned potential proposed the structures, r²SCAN+rVV10 converged them, and any other method is a single point on those. Where 17 saddles from the same search were set against experiments, mostly for small molecules on silicon and metals, r²SCAN+rVV10's energy from the gas was off by 0.38 eV on average (70% of their mean size), and too low in 16. Against seven measured activation energies of eliminations from silanes, halodisilanes and germanes in the gas, r²SCAN+rVV10 with zero-point terms was off by 0.18 eV on average (8%), and missed our mark on the changes between like reactions (0.28 eV off, or about 100% of their mean size). On those molecules ωB97M-V (7%) and CCSD(T) (5%) met our marks. The highest step of one atom's removal didn't predict the measured activation energies of eight whole etches of Si and SiO₂, and missed our mark. Three of those, all by halogens or their atoms, had a stage for which no path to a stable product was found, and the other five were off by 0.8 eV on average (about 80%). These checks, and any counts of repeated searches, are from calculations in our DFT code, another code. The quickest 26 of 28 steps that were searched afresh in both codes had the same sort of outcome, though in one a search found only a part of the path. Their r²SCAN+rVV10 barriers and other energies differed by a mean 0.018 eV (under 2%), and by at most 0.05 eV but for two reaction energies (0.13 and 0.28 eV), whose searches probably found different products. The other 2 weren't compared. RPBE has no dispersion term, so can put a state that dispersion binds, as it does a large adsorbed molecule, far too high. The methods' agreement is therefore also counted without it. A value “on a cluster” is a hybrid's on the slab, corrected to the named method on a cluster that is cut from it, and so isn't independent of that hybrid's."], "members": [{"member": "0, (*Ge)₃GeBr, bond to *Ge (a back bond)", "r²SCAN+rVV10": 1.93, "HSE06-D3(BJ)": 2.03, "rev-vdW-DF2": 1.78, "RPBE": 2.21, "ωB97M-V on a cluster": 2.15}, {"member": "1, (*Ge)₂GeBr₂, bond to *Ge (a back bond)", "r²SCAN+rVV10": 1.68, "HSE06-D3(BJ)": 1.84, "rev-vdW-DF2": 1.52, "RPBE": 1.85, "ωB97M-V on a cluster": 2.06}, {"member": "2, (*Ge)GeBr₃, bond to *Ge (a back bond)", "note": "Other bonds changed too, so its value isn't this step's. Earlier steps left its group in a pit, and the value includes the relief of any strain there. The surface after the step has H78 on the far side of Ge39 from the bond that parted."}], "agreement": {"margin": 0.03, "all methods but RPBE and ωB97M-V on a cluster": {"on_each_member's_sign": {"agree": 2, "disagree": 0}, "on_each_pair's_order": {"agree": 1, "disagree": 0}}, "all methods": {"on_each_member's_sign": {"agree": 2, "disagree": 0}, "on_each_pair's_order": {"agree": 1, "disagree": 0}}, "HSE06-D3(BJ) against r²SCAN+rVV10": {"on_each_member's_sign": {"agree": 2, "disagree": 0}, "on_each_pair's_order": {"agree": 1, "disagree": 0}, "mean_difference": 0.13, "mean_absolute_difference_as_percent_of_the_mean_size": 7.2, "mean_absolute_difference_in_changes_between_members_as_percent_of_their_mean_size": 24.0}, "rev-vdW-DF2 against r²SCAN+rVV10": {"on_each_member's_sign": {"agree": 2, "disagree": 0}, "on_each_pair's_order": {"agree": 1, "disagree": 0}, "mean_difference": -0.155, "mean_absolute_difference_as_percent_of_the_mean_size": 8.6, "mean_absolute_difference_in_changes_between_members_as_percent_of_their_mean_size": 4.0}, "RPBE against r²SCAN+rVV10": {"on_each_member's_sign": {"agree": 2, "disagree": 0}, "on_each_pair's_order": {"agree": 1, "disagree": 0}, "mean_difference": 0.225, "mean_absolute_difference_as_percent_of_the_mean_size": 12.5, "mean_absolute_difference_in_changes_between_members_as_percent_of_their_mean_size": 44.0}, "ωB97M-V on a cluster against r²SCAN+rVV10": {"on_each_member's_sign": {"agree": 2, "disagree": 0}, "on_each_pair's_order": {"agree": 1, "disagree": 0}, "mean_difference": 0.3, "mean_absolute_difference_as_percent_of_the_mean_size": 16.6, "mean_absolute_difference_in_changes_between_members_as_percent_of_their_mean_size": 64.0}}}, {"quantity": "the saddle's energy from the gas, in eV", "methods_and_checks": ["Plane-wave PAW DFT on slabs in VASP 6.6.1, with no zero-point terms. A learned potential proposed the structures, r²SCAN+rVV10 converged them, and any other method is a single point on those. Where 17 saddles from the same search were set against experiments, mostly for small molecules on silicon and metals, r²SCAN+rVV10's energy from the gas was off by 0.38 eV on average (70% of their mean size), and too low in 16. Against seven measured activation energies of eliminations from silanes, halodisilanes and germanes in the gas, r²SCAN+rVV10 with zero-point terms was off by 0.18 eV on average (8%), and missed our mark on the changes between like reactions (0.28 eV off, or about 100% of their mean size). On those molecules ωB97M-V (7%) and CCSD(T) (5%) met our marks. The highest step of one atom's removal didn't predict the measured activation energies of eight whole etches of Si and SiO₂, and missed our mark. Three of those, all by halogens or their atoms, had a stage for which no path to a stable product was found, and the other five were off by 0.8 eV on average (about 80%). These checks, and any counts of repeated searches, are from calculations in our DFT code, another code. The quickest 26 of 28 steps that were searched afresh in both codes had the same sort of outcome, though in one a search found only a part of the path. Their r²SCAN+rVV10 barriers and other energies differed by a mean 0.018 eV (under 2%), and by at most 0.05 eV but for two reaction energies (0.13 and 0.28 eV), whose searches probably found different products. The other 2 weren't compared. RPBE has no dispersion term, so can put a state that dispersion binds, as it does a large adsorbed molecule, far too high. The methods' agreement is therefore also counted without it. A value “on a cluster” is a hybrid's on the slab, corrected to the named method on a cluster that is cut from it, and so isn't independent of that hybrid's."], "members": [{"member": "0, (*Ge)₃GeBr, bond to *Ge (a back bond)", "r²SCAN+rVV10": 1.71, "HSE06-D3(BJ)": 1.74, "rev-vdW-DF2": 1.54, "RPBE": 2.22, "ωB97M-V on a cluster": 1.92}, {"member": "1, (*Ge)₂GeBr₂, bond to *Ge (a back bond)", "r²SCAN+rVV10": 1.41, "HSE06-D3(BJ)": 1.51, "rev-vdW-DF2": 1.24, "RPBE": 1.87, "ωB97M-V on a cluster": 1.8}, {"member": "2, (*Ge)GeBr₃, bond to *Ge (a back bond)", "note": "Other bonds changed too, so its value isn't this step's. Earlier steps left its group in a pit, and the value includes the relief of any strain there. The surface after the step has H78 on the far side of Ge39 from the bond that parted."}], "agreement": {"margin": 0.03, "all methods but RPBE and ωB97M-V on a cluster": {"on_each_member's_sign": {"agree": 2, "disagree": 0}, "on_each_pair's_order": {"agree": 1, "disagree": 0}}, "all methods": {"on_each_member's_sign": {"agree": 2, "disagree": 0}, "on_each_pair's_order": {"agree": 1, "disagree": 0}}, "HSE06-D3(BJ) against r²SCAN+rVV10": {"on_each_member's_sign": {"agree": 2, "disagree": 0}, "on_each_pair's_order": {"agree": 1, "disagree": 0}, "mean_difference": 0.065, "mean_absolute_difference_as_percent_of_the_mean_size": 4.2, "mean_absolute_difference_in_changes_between_members_as_percent_of_their_mean_size": 23.3}, "rev-vdW-DF2 against r²SCAN+rVV10": {"on_each_member's_sign": {"agree": 2, "disagree": 0}, "on_each_pair's_order": {"agree": 1, "disagree": 0}, "mean_difference": -0.17, "mean_absolute_difference_as_percent_of_the_mean_size": 10.9, "mean_absolute_difference_in_changes_between_members_as_percent_of_their_mean_size": 0.0}, "RPBE against r²SCAN+rVV10": {"on_each_member's_sign": {"agree": 2, "disagree": 0}, "on_each_pair's_order": {"agree": 1, "disagree": 0}, "mean_difference": 0.485, "mean_absolute_difference_as_percent_of_the_mean_size": 31.1, "mean_absolute_difference_in_changes_between_members_as_percent_of_their_mean_size": 16.7}, "ωB97M-V on a cluster against r²SCAN+rVV10": {"on_each_member's_sign": {"agree": 2, "disagree": 0}, "on_each_pair's_order": {"agree": 1, "disagree": 0}, "mean_difference": 0.3, "mean_absolute_difference_as_percent_of_the_mean_size": 19.2, "mean_absolute_difference_in_changes_between_members_as_percent_of_their_mean_size": 60.0}}}, {"quantity": "the adsorption energy, in eV", "methods_and_checks": ["Plane-wave PAW DFT on slabs in VASP 6.6.1, with no zero-point terms. A learned potential proposed the structures, r²SCAN+rVV10 converged them, and any other method is a single point on those. Where 17 saddles from the same search were set against experiments, mostly for small molecules on silicon and metals, r²SCAN+rVV10's energy from the gas was off by 0.38 eV on average (70% of their mean size), and too low in 16. Against seven measured activation energies of eliminations from silanes, halodisilanes and germanes in the gas, r²SCAN+rVV10 with zero-point terms was off by 0.18 eV on average (8%), and missed our mark on the changes between like reactions (0.28 eV off, or about 100% of their mean size). On those molecules ωB97M-V (7%) and CCSD(T) (5%) met our marks. The highest step of one atom's removal didn't predict the measured activation energies of eight whole etches of Si and SiO₂, and missed our mark. Three of those, all by halogens or their atoms, had a stage for which no path to a stable product was found, and the other five were off by 0.8 eV on average (about 80%). These checks, and any counts of repeated searches, are from calculations in our DFT code, another code. The quickest 26 of 28 steps that were searched afresh in both codes had the same sort of outcome, though in one a search found only a part of the path. Their r²SCAN+rVV10 barriers and other energies differed by a mean 0.018 eV (under 2%), and by at most 0.05 eV but for two reaction energies (0.13 and 0.28 eV), whose searches probably found different products. The other 2 weren't compared. RPBE has no dispersion term, so can put a state that dispersion binds, as it does a large adsorbed molecule, far too high. The methods' agreement is therefore also counted without it. A value “on a cluster” is a hybrid's on the slab, corrected to the named method on a cluster that is cut from it, and so isn't independent of that hybrid's."], "members": [{"member": "0, (*Ge)₃GeBr, bond to *Ge (a back bond)", "r²SCAN+rVV10": -0.23, "HSE06-D3(BJ)": -0.29, "rev-vdW-DF2": -0.24, "RPBE": 0.01, "ωB97M-V on a cluster": -0.23}, {"member": "1, (*Ge)₂GeBr₂, bond to *Ge (a back bond)", "r²SCAN+rVV10": -0.27, "HSE06-D3(BJ)": -0.33, "rev-vdW-DF2": -0.28, "RPBE": 0.02, "ωB97M-V on a cluster": -0.26}, {"member": "2, (*Ge)GeBr₃, bond to *Ge (a back bond)", "note": "Its own record lists a doubt. Earlier steps left its group in a pit, and the value includes the relief of any strain there. The surface after the step has H78 on the far side of Ge39 from the bond that parted.", "r²SCAN+rVV10": -0.26, "HSE06-D3(BJ)": -0.33, "rev-vdW-DF2": -0.27, "RPBE": 0.12, "ωB97M-V on a cluster": -0.27}], "agreement": {"margin": 0.03, "all methods but RPBE and ωB97M-V on a cluster": {"on_each_member's_sign": {"agree": 3, "disagree": 0}, "on_each_pair's_order": {"agree": 1, "disagree": 0, "too_close_to_tell": 2}}, "all methods": {"on_each_member's_sign": {"agree": 0, "disagree": 1, "too_close_to_tell": 2}, "on_each_pair's_order": {"agree": 0, "disagree": 1, "too_close_to_tell": 2}}, "HSE06-D3(BJ) against r²SCAN+rVV10": {"on_each_member's_sign": {"agree": 3, "disagree": 0}, "on_each_pair's_order": {"agree": 1, "disagree": 0, "too_close_to_tell": 2}, "mean_difference": -0.0633, "mean_absolute_difference_as_percent_of_the_mean_size": 25.0, "mean_absolute_difference_in_changes_between_members_as_percent_of_their_mean_size": null}, "rev-vdW-DF2 against r²SCAN+rVV10": {"on_each_member's_sign": {"agree": 3, "disagree": 0}, "on_each_pair's_order": {"agree": 1, "disagree": 0, "too_close_to_tell": 2}, "mean_difference": -0.01, "mean_absolute_difference_as_percent_of_the_mean_size": 3.9, "mean_absolute_difference_in_changes_between_members_as_percent_of_their_mean_size": null}, "RPBE against r²SCAN+rVV10": {"on_each_member's_sign": {"agree": 0, "disagree": 1, "too_close_to_tell": 2}, "on_each_pair's_order": {"agree": 0, "disagree": 0, "too_close_to_tell": 3}, "mean_difference": 0.303, "mean_absolute_difference_as_percent_of_the_mean_size": 119.7, "mean_absolute_difference_in_changes_between_members_as_percent_of_their_mean_size": null}, "ωB97M-V on a cluster against r²SCAN+rVV10": {"on_each_member's_sign": {"agree": 3, "disagree": 0}, "on_each_pair's_order": {"agree": 0, "disagree": 0, "too_close_to_tell": 3}, "mean_difference": 0.0, "mean_absolute_difference_as_percent_of_the_mean_size": 2.6, "mean_absolute_difference_in_changes_between_members_as_percent_of_their_mean_size": null}}}, {"quantity": "the reaction energy, in eV", "methods_and_checks": ["Plane-wave PAW DFT on slabs in VASP 6.6.1, with no zero-point terms. A learned potential proposed the structures, r²SCAN+rVV10 converged them, and any other method is a single point on those. Where 17 saddles from the same search were set against experiments, mostly for small molecules on silicon and metals, r²SCAN+rVV10's energy from the gas was off by 0.38 eV on average (70% of their mean size), and too low in 16. Against seven measured activation energies of eliminations from silanes, halodisilanes and germanes in the gas, r²SCAN+rVV10 with zero-point terms was off by 0.18 eV on average (8%), and missed our mark on the changes between like reactions (0.28 eV off, or about 100% of their mean size). On those molecules ωB97M-V (7%) and CCSD(T) (5%) met our marks. The highest step of one atom's removal didn't predict the measured activation energies of eight whole etches of Si and SiO₂, and missed our mark. Three of those, all by halogens or their atoms, had a stage for which no path to a stable product was found, and the other five were off by 0.8 eV on average (about 80%). These checks, and any counts of repeated searches, are from calculations in our DFT code, another code. The quickest 26 of 28 steps that were searched afresh in both codes had the same sort of outcome, though in one a search found only a part of the path. Their r²SCAN+rVV10 barriers and other energies differed by a mean 0.018 eV (under 2%), and by at most 0.05 eV but for two reaction energies (0.13 and 0.28 eV), whose searches probably found different products. The other 2 weren't compared. RPBE has no dispersion term, so can put a state that dispersion binds, as it does a large adsorbed molecule, far too high. The methods' agreement is therefore also counted without it. A value “on a cluster” is a hybrid's on the slab, corrected to the named method on a cluster that is cut from it, and so isn't independent of that hybrid's."], "members": [{"member": "0, (*Ge)₃GeBr, bond to *Ge (a back bond)", "r²SCAN+rVV10": 0.48, "HSE06-D3(BJ)": 0.45, "rev-vdW-DF2": 0.44, "RPBE": 1.07, "ωB97M-V on a cluster": 0.46}, {"member": "1, (*Ge)₂GeBr₂, bond to *Ge (a back bond)", "r²SCAN+rVV10": -0.13, "HSE06-D3(BJ)": -0.1, "rev-vdW-DF2": -0.16, "RPBE": 0.2, "ωB97M-V on a cluster": -0.12}, {"member": "2, (*Ge)GeBr₃, bond to *Ge (a back bond)", "note": "Its own record lists a doubt. Earlier steps left its group in a pit, and the value includes the relief of any strain there. It's to the lowest product found. The path's own is +0.75 eV in r²SCAN+rVV10.", "r²SCAN+rVV10": -0.41, "HSE06-D3(BJ)": -0.16, "rev-vdW-DF2": -0.11, "RPBE": -1.08}], "agreement": {"margin": 0.03, "all methods but RPBE and ωB97M-V on a cluster": {"on_each_member's_sign": {"agree": 3, "disagree": 0}, "on_each_pair's_order": {"agree": 2, "disagree": 1}}, "all methods": {"on_each_member's_sign": {"agree": 2, "disagree": 1}, "on_each_pair's_order": {"agree": 2, "disagree": 1}}, "HSE06-D3(BJ) against r²SCAN+rVV10": {"on_each_member's_sign": {"agree": 3, "disagree": 0}, "on_each_pair's_order": {"agree": 3, "disagree": 0}, "mean_difference": 0.0833, "mean_absolute_difference_as_percent_of_the_mean_size": 30.4, "mean_absolute_difference_in_changes_between_members_as_percent_of_their_mean_size": 31.5}, "rev-vdW-DF2 against r²SCAN+rVV10": {"on_each_member's_sign": {"agree": 3, "disagree": 0}, "on_each_pair's_order": {"agree": 2, "disagree": 1}, "mean_difference": 0.0767, "mean_absolute_difference_as_percent_of_the_mean_size": 36.3, "mean_absolute_difference_in_changes_between_members_as_percent_of_their_mean_size": 38.2}, "RPBE against r²SCAN+rVV10": {"on_each_member's_sign": {"agree": 2, "disagree": 1}, "on_each_pair's_order": {"agree": 3, "disagree": 0}, "mean_difference": 0.0833, "mean_absolute_difference_as_percent_of_the_mean_size": 155.9, "mean_absolute_difference_in_changes_between_members_as_percent_of_their_mean_size": 141.6}, "ωB97M-V on a cluster against r²SCAN+rVV10": {"on_each_member's_sign": {"agree": 2, "disagree": 0}, "on_each_pair's_order": {"agree": 1, "disagree": 0}, "mean_difference": -0.005, "mean_absolute_difference_as_percent_of_the_mean_size": 4.9, "mean_absolute_difference_in_changes_between_members_as_percent_of_their_mean_size": 4.9}}}]}